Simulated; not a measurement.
{"formula": "Ag2GaBS4", "space_group": "I-4", "property": "self-trapping of a carrier as a small polaron", "of": {"carrier": "electron"}, "method": {"name": "r²SCAN supercell at one k-point, searched from several distortions in PBEsol, with the carrier's self-interaction avoided by taking its energy from an orbital of the distorted, neutral cell and its forces from a run with a twentieth of it, and corrected for the cell's size", "program": "VASP 6.6.1, with our DFT code for the permittivities, and pydefect 0.10.1 for the correction", "known_error": "In 34 cases in oxides and halides, of which only three were free holes, it agreed with measurement on whether a carrier traps itself."}, "notes": ["A starting distortion around a single atom was calculated for Ga and Ag, and for no other element.", "Only a few of the crystal's bonds and sites were distorted, so a trap elsewhere isn't ruled out.", "The remaining notes are on the crystal's structure and ground state.", "r²SCAN puts Cu's and Ag's filled d levels too high, so such a compound's gap is typically 0.6 to 1.1 eV too narrow, and can close."], "structure": {"cell": {"a": 5.611, "c": 9.543}, "sites": [["Ag", "2a", 0, 0, 0], ["Ag", "2c", 0, 0.5, 0.25], ["Ga", "2b", 0, 0, 0.5], ["B", "2d", 0, 0.5, 0.75], ["S", "8g", 0.1853, 0.2802, 0.637]], "relaxed_in": "r²SCAN", "starting_structure": "a calculated one from the Alexandria database"}, "values": {"trapping_energy_eV": 0.0}, "ground_state": {"method": "r²SCAN", "program": "our DFT code", "energy_above_hull_meV_per_atom": 20, "magnetic_order": "none"}, "notes_on_the_results": {"notes": ["The supercell has 48 atoms, and its images lie 10.1 Å apart. In that cell, at one mean-value k-point, away from Γ, VASP relaxed three starting distortions with PBEsol, and then with r²SCAN the lowest that stayed localised and the likeliest that didn't. In r²SCAN, at that k-point, the undistorted cell's lowest empty orbital is 49% on S, 22% on Ag, 20% on Ga and 9% on B, counting only what lies within spheres about the atoms, which would miss much of it if it is s-like.", "No self-trapped electron was found. Held on a single Ga (one with 4 S neighbours), it costs 0.32 eV more than a free electron at the conduction-band bottom, and is on the verge of spreading out. So the trapping energy is given as 0. A large polaron, wider than the cell, isn't ruled out."]}, "run_times": {"this_property": ["Our DFT code, r²SCAN single point (8 atoms, 4×4×4 k-mesh): 8 s on 4 vCPUs (AMD EPYC).", "Our DFT code, r²SCAN DFPT Γ-point phonons, permittivity and Born charges with their ground state (8 atoms, 5×5×5 k-mesh, further k-points of its own for the field's response): 21 s on 16 vCPUs (AMD EPYC).", "pydefect, finite-size charge corrections, 2 runs: 2 to 3 s each on 4 vCPUs (Intel Xeon)."]}}